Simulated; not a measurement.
{"formula": "RbPt2S3", "space_group": "R-3m", "property": "point defect", "of": {"defect": "Cl on S's site"}, "method": {"name": "DD-RSH-CAM supercell at one k-point, with the atoms held where r²SCAN left them after a search in PBEsol, and corrected for its size", "program": "VASP 6.6.1, with our DFT code for the band gap and the permittivities, and pydefect 0.10.1 for the correction", "known_error": "Seventeen donors' levels were 0.19 eV from measured ones on average, but the six deeper than 0.1 eV were 0.4 off and the worst 1.7."}, "notes": ["Charges from +1 to −1 were calculated, in a supercell of 48 atoms whose images lie 10.6 Å apart. There, at one mean-value k-point, away from Γ, VASP relaxed nine defect structures with PBEsol, and then, with r²SCAN, the best at each charge that the defect held. A relaxation stops, often at its first step in the second functional, once it is predicted to gain under 4 meV more in the first or 8 meV in the second, and that gain is counted. One that runs out of steps may have up to 50 meV left. The size correction (after Kumagai and Oba) uses a static permittivity of 5.3 to 12.5 by axis.", "Only the nearest neighbours are listed, so longer bonds may be left out.", "The remaining notes are on the crystal's structure and ground state.", "The gap in r²SCAN is typically 20 to 30% too narrow, by our tests.", "With spin–orbit coupling a gap in r²SCAN is usually too narrow, so it needn't be nearer the real one than the gap without."], "structure": {"cell": {"a": 7.096, "c": 20.192}, "sites": [["Rb", "6c", 0, 0, 0.194], ["Pt", "3a", 0, 0, 0], ["Pt", "9e", 0.5, 0, 0], ["S", "18h", 0.1628, 0.8372, 0.6086]], "relaxed_in": "r²SCAN", "starting_structure": "a calculated one from the Materials Cloud three-dimensional crystals database, as copied in the data set Massive Atomic Diversity"}, "values": {"host_band_gap_eV": 2.59, "stable_charges": [1, 0, -1], "transition_levels": [{"charges": "+1/0", "above_valence_band_eV": 1.35, "below_conduction_band_eV": 1.24}, {"charges": "0/-1", "above_valence_band_eV": 2.11, "below_conduction_band_eV": 0.48}]}, "ground_state": {"method": "r²SCAN", "program": "our DFT code", "energy_above_hull_meV_per_atom": 0, "magnetic_order": "none"}, "notes_on_the_results": {"notes": ["VASP then ran DD-RSH-CAM on three of the defect's structures and on the perfect cell, with the atoms held. Those are the states that were stable in r²SCAN or might become so, and the hybrid hasn't tested any other charge. The valence-band top is the perfect cell's highest level, moved by r²SCAN's step from its k-point to the true top, and the gap of 2.6 eV is DD-RSH-CAM's by our DFT code. These values leave out spin–orbit coupling, which narrows the ground state's gap by 0.10 eV. DD-RSH-CAM's share of exact exchange falls from 100% at short range to 14% at long range, which is the inverse of the crystal's electronic permittivity, and is half way between at 0.4 Å. Where a band edge is made of d levels whose shell isn't full, DD-RSH-CAM's gap can be far too wide: by 1 to 3 eV in the monoxides from MnO to NiO (Liu et al., 2020, J. Phys.: Condens. Matter 32, 015502). In our tests it is 0.7 eV too wide in TiO₂, whose shell is empty, and in LiCoO₂, whose cobalt has no moment, it is 6.5 eV where HSE06 gives 4.2.", "As the Fermi level rises through the gap, the defect's charge goes from +1 to 0, then −1. (+1/0) lies 1.35 eV above the valence-band top and 1.24 eV below the conduction-band bottom. (0/−1) lies 2.11 eV above the valence-band top and 0.48 eV below the conduction-band bottom.", "Counting from the valence-band top, the study from r²SCAN's energies, in HSE06's gap of 2.2 eV, has (+1/0) at 1.19 eV; (0/−1) at 1.84 eV. That puts (+1/0) 0.98 eV and (0/−1) 0.33 eV below HSE06's conduction-band bottom.", "At a charge of +1, it has 3 Pt at 2.43 to 2.57 Å, where S had 3 Pt at 2.34 to 2.40 Å. At a charge of 0, with one unpaired electron and 85% of the atoms' spin on one Pt and one S, it has 2 Pt at 2.40 Å, where S had 3 Pt at 2.34 to 2.40 Å (of which 1 Pt is now 3.01 Å away), and lies 0.6 Å off the site. At a charge of −1, it has 2 Pt at 2.42 Å, where S had 3 Pt at 2.34 to 2.40 Å (of which 1 Pt is now 3.16 Å away), and lies 0.8 Å off the site."]}, "run_times": {"this_property": ["Our DFT code, r²SCAN DFPT permittivity and Born charges with their ground state (12 atoms, 108 k-points, further k-points of its own for the field's response): 25 s on 16 vCPUs (AMD EPYC).", "Our DFT code, RPA@r²SCAN dielectric matrix at one q-point with its ground state (12 atoms, 4 k-points, 1,225 empty bands, 150 eV screening cutoff): 20 s on 16 vCPUs (AMD EPYC).", "Our DFT code, DD-RSH-CAM single point (12 atoms, 4×4×4 k-mesh): 82 s on 16 vCPUs (Intel Xeon).", "Our DFT code, DD-RSH-CAM's screened stand-in single point with band energies (12 atoms, 4×4×4 k-mesh, bands at 1 k-point): 1.7 min on 16 vCPUs (Intel Xeon).", "Our DFT code, r²SCAN single point (12 atoms, 50 k-points): 7 s on 4 vCPUs (AMD EPYC).", "Our DFT code, HSE06 single point with band energies (12 atoms, 4×4×4 k-mesh, bands at 1 k-point): 53 s on 16 vCPUs (AMD EPYC).", "Our DFT code, r²SCAN single point with band energies (12 atoms, 4×4×4 k-mesh, bands at 4 k-points): 9 s on 4 vCPUs (AMD EPYC).", "Our DFT code, r²SCAN DFPT Γ-point phonons, permittivity and Born charges with their ground state (12 atoms, 108 k-points, further k-points of its own for the field's response): 54 s on 16 vCPUs (AMD EPYC).", "pydefect, finite-size charge corrections, 10 runs: 2 to 3 s each on 4 vCPUs (AMD EPYC), summing to 26 s.", "Its runs, timed or not, include those on the perfect crystal, and the semilocal search for the defect's structures."]}}